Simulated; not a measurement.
{"formula": "Ta3Mo(PO4)6", "space_group": "R3", "property": "orbital make-up of the electronic states", "method": {"name": "r²SCAN+U (U = 2.7 eV on Mo), with Löwdin's projections of the states", "program": "our DFT code", "known_error": "In our tests on eleven compounds of Cr to Ni, VASP's U, which acts on other orbitals than our DFT code's, gave the d states 1 to 9 points more of the valence edge, in one made the lowest empty state another band's, and moved the d states' centre up by up to 0.4 eV and the anion's p down by up to 0.6 in the five where those were compared, while another choice of orbitals often changes a share by 10 to 60% of itself."}, "notes": ["Our DFT code projects the states on free atoms' orbitals, made orthogonal by Löwdin's method, and our own script averages over energy, so counts and shares are approximate.", "A shell's centre is the mean energy of the middle 80% of its filled states, over all its element's atoms, and its marks are the means around their 10% and 90% points. Its count includes its share of the bonds, so a formally empty shell has one too.", "What a shell has below the lowest energy that is counted, as in the 2s bands of N, O and F, is left out, so its count can be short.", "Energies are from the valence-band top, and states are counted down to −12 eV. A shell may have gaps between its marks, so its centre is a mean and needn't be a level. Weight in a distant band can pull a mark far out, and the centre too.", "The U lowers the filled states of the shell that it acts on and raises the empty ones, so these figures depend on its size.", "The shares of the highest filled and the lowest empty state are means over any states that are degenerate with them. Those within 0.3 eV can differ, since a flatter band nearby can outweigh that state.", "The rest of the states lies in shells that aren't named, such as most elements' outer s, or in no orbital, as between the atoms. Most metals' empty p shells aren't projected on, so their neighbours' counts and shares take in part of that weight.", "These states are calculated without spin–orbit coupling, which would split Ta 5d.", "The remaining notes are on the crystal's structure and ground state.", "The gap in r²SCAN+U may be too narrow, but a U on Mo or W can also open a gap in a crystal that is really a metal.", "r²SCAN+U can choose the wrong magnetic order, or give one to a crystal that really has none."], "caution": "The crystal's structure or ground state is in some doubt; see the notes after the results.", "values": {"filled_shells": {"Ta 5d": {"electrons_per_atom": 2.3, "centre_eV": -6.47, "lower_mark_eV": -10.2, "upper_mark_eV": -3.7}, "Mo 4d": {"electrons_per_atom": 4.0, "centre_eV": -2.42, "lower_mark_eV": -7.0, "upper_mark_eV": 0.0}, "P 3p": {"electrons_per_atom": 1.0, "centre_eV": -6.95, "lower_mark_eV": -8.9, "upper_mark_eV": -3.8}, "O 2p": {"electrons_per_atom": 5.0, "centre_eV": -4.7, "lower_mark_eV": -8.5, "upper_mark_eV": -2.3}}, "shares_within_0.3_eV_of_the_valence_band_top_percent": {"Mo 4d": 62, "O 2p": 32, "P 3p": 3, "Ta 5d": 1, "the rest": 3}, "shares_within_0.3_eV_of_the_conduction_band_bottom_percent": {"Ta 5d": 70, "O 2p": 17, "P 3p": 6, "the rest": 6}, "shares_of_the_highest_filled_state_percent": {"Mo 4d": 61, "O 2p": 32, "P 3p": 2, "Ta 5d": 1, "the rest": 3}, "shares_of_the_lowest_empty_state_percent": {"Ta 5d": 71, "O 2p": 15, "P 3p": 8, "the rest": 7}, "other_spins_edge_below_the_valence_band_top_eV": 1.86, "other_spins_edge_above_the_conduction_band_bottom_eV": 0.01, "top_and_bottom_have_opposite_spins": false}, "structure": {"cell": {"a": 8.672, "c": 22.375}, "sites": [["Ta", "3a", 0, 0, 0], ["Ta", "3a", 0, 0, 0.215], ["Ta", "3a", 0, 0, 0.4984], ["Mo", "3a", 0, 0, 0.7141], ["P", "9b", -0.0019, 0.2821, 0.6079], ["P", "9b", 0.0044, 0.7206, 0.1066], ["O", "9b", 0.0513, 0.8473, 0.0526], ["O", "9b", 0.0593, 0.8379, 0.7677], ["O", "9b", 0.0214, 0.195, 0.5511], ["O", "9b", -0.0043, 0.1867, 0.2621], ["O", "9b", 0.1491, 0.6601, 0.8298], ["O", "9b", 0.1727, 0.4445, 0.3273], ["O", "9b", 0.1604, 0.684, 0.1145], ["O", "9b", 0.1764, 0.4571, 0.6186]], "relaxed_in": "r²SCAN+U (U = 2.7 eV on Mo)", "starting_structure": "a guess, made by putting other elements into a known structure and scaling its cell"}, "ground_state": {"method": "r²SCAN+U", "program": "our DFT code", "energy_above_hull_meV_per_atom": 0, "magnetic_order": "ferromagnetic", "kind_of_order_is_decided_in_this_method": false}, "notes_on_the_results": {"notes": ["The remaining notes are on the crystal's structure and ground state.", "The magnetic order is undecided, since the lowest states are too close to rank with confidence. The spins lie 8.7 Å or more apart and hardly couple, so they would be paramagnetic at all but the lowest temperatures."]}, "run_times": {"this_property": ["Our DFT code, r²SCAN+U single point with density of states (34 atoms, 4×4×4 k-mesh, 8×8×8 k-mesh for the density of states, spin-polarised): 3.1 min on 16 vCPUs (AMD EPYC)."]}}